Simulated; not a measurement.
{"formula": "RuS2", "space_group": "Pa-3", "property": "the gap in a hybrid made for molecules, with unscreened exchange at long range", "method": {"name": "a long-range corrected hybrid, starting from the crystal as relaxed in r²SCAN", "program": "dft", "settings": {"hybrid": "LC-wPBE"}, "run_in": "LC-ωPBE", "as_run": ["The DFT code calculated the crystal as relaxed in r²SCAN, with no atom moved, in LC-ωPBE, which has no exact exchange at short range and 100% at long range, on PBE."], "in_general": "CAM-B3LYP (Yanai et al., 2004) and LC-ωPBE (Vydrov and Scuseria, 2006) lack a crystal's screening. Spin–orbit coupling and zero-point motion are left out. Allowing for those, in our tests CAM-B3LYP's gaps were 1 to 3 eV too wide in semiconductors and main-group oxides, and LC-ωPBE's 4 to 5, reaching 5 and 7 with partly filled d shells. CAM-B3LYP was within about 1 eV in alkali halides and alkaline-earth fluorides. The DFT code gives the levels and the moments. Our own scripts find the band edges, taking levels between the k-mesh's points from a like hybrid of shorter range."}, "notes": ["The DFT code calculated the crystal as relaxed in r²SCAN, with no atom moved, in LC-ωPBE, which has no exact exchange at short range and 100% at long range, on PBE."], "structure": {"cell": {"a": 5.632}, "sites": [["Ru", "4a", 0, 0, 0], ["S", "8c", 0.3878, 0.3878, 0.3878]], "relaxed_in": "r²SCAN", "starting_structure": "a measured one from the Crystallography Open Database"}, "values": {"band_gap_by_LC-ωPBE_in_eV": 6.64}, "notes_on_the_results": {"notes": ["Band gap (LC-ωPBE): 6.64 eV, indirect, from a point near k = (0.45, 0, 0) to Γ. The least direct gap is 6.83 eV, at Γ. r²SCAN's own gap is 0.87 eV, and its least direct gap is 1.14 eV. Here k is in the reciprocal axes of the conventional cell."]}, "run_times": {"this_calculation": ["LC-ωPBE single point (12 atoms, 5×5×5 k-mesh): 58 s on 16 vCPUs (Intel Xeon).", "The DFT code, double-range-separated hybrid single point with band energies (12 atoms, 5×5×5 k-mesh, bands at 5 k-points): 66 s on 16 vCPUs (AMD EPYC).", "Together these used 33 vCPU-minutes."]}}